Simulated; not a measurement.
{"formula": "C10H4O2S4", "space_group": "P-1", "property": "refractive index and optical absorption", "method": {"name": "r²SCAN+rVV10 by independent particles, moved to HSE06's gap, without excitons, local fields, phonons or spin–orbit coupling", "program": "dft", "known_error": "In our tests on three crystals of molecules or rare-gas atoms the refractive index was 6 to 9% too high, partly because their relaxed cells are denser than the measured ones."}, "notes": ["Local fields, which are strong in a molecule or a molecular ion, would lower the index most along its bonds, and can halve the birefringence, though they hardly changed a carbonate's.", "The onsets rest on HSE06's gap, which is too narrow in such crystals, and leave out excitons, which lower a real edge and so take back much of that error, or reverse it. In our two tests, that gap lay 0.3 and 0.4 eV above the measured edge of absorption.", "Coordinates of k are in the reciprocal axes of the conventional cell."], "caution": "The crystal's structure or ground state is in some doubt; see the notes after the results.", "structure": {"cell": {"a": 7.101, "b": 8.164, "c": 9.364, "alpha": 82.61, "beta": 79.94, "gamma": 70.72}, "sites": [["C", "2i", 0.2224, 0.4179, 0.3132], ["C", "2i", 0.2252, 0.2855, 0.2321], ["C", "2i", 0.2352, 0.5755, 0.2434], ["C", "2i", 0.2372, 0.311, 0.0816], ["C", "2i", 0.2457, 0.6027, 0.0928], ["C", "2i", 0.2454, 0.4703, 0.0116], ["C", "2i", 0.2558, 0.7714, 0.0201], ["C", "2i", 0.2527, 0.8022, 0.8604], ["C", "2i", 0.2569, 0.4982, 0.8522], ["C", "2i", 0.2653, 0.6693, 0.7803], ["H", "2i", 0.2123, 0.3972, 0.4307], ["H", "2i", 0.2184, 0.1609, 0.285], ["H", "2i", 0.2381, 0.6799, 0.3029], ["H", "2i", 0.2411, 0.2076, 0.0184], ["O", "2i", 0.266, 0.8869, 0.0871], ["O", "2i", 0.2585, 0.3858, 0.7765], ["S", "2i", 0.1459, 0.0642, 0.6114], ["S", "2i", 0.2487, 0.0168, 0.8078], ["S", "2i", 0.279, 0.6587, 0.593], ["S", "2i", 0.3645, 0.8681, 0.4991]], "relaxed_in": "r²SCAN+rVV10", "starting_structure": "a measured one from the Crystallography Open Database"}, "values": {"refractive_index_at_long_wavelengths": 2.13, "electronic_permittivity": 4.64, "refractive_index_at_589_nm": 2.43, "refractive_index_at_589_nm_by_polarisation": {"nearly perpendicular to the bc plane": 1.78, "at 46° from c": 2.48, "at 39° from b": 3.02}, "birefringence_at_long_wavelengths": 0.691, "birefringence_at_589_nm": 1.242, "abbe_number": null, "onset_of_direct_absorption_at_1_per_μm_eV": 1.83, "onset_above_band_gap_eV": 0.04, "onset_of_direct_absorption_at_10_per_μm_eV": 3.37, "direct_absorption_at_589_nm_per_μm": 4.0, "efficiency_of_an_ideal_solar_cell_0.5_μm_thick_by_direct_absorption_percent": 25.2}, "ground_state": {"method": "r²SCAN+rVV10", "program": "dft", "energy_above_hull_meV_per_atom": 259, "magnetic_order": "none"}, "notes_on_the_results": {"notes": ["Every transition is moved up by 0.73 eV, which makes the least direct gap 1.81 eV, as in HSE06. The band gap in HSE06 is 1.79 eV, and without phonons nothing is absorbed between the two.", "The transition across r²SCAN+rVV10's least direct gap, at the zone-boundary point k = (0, 0, 0.5), is weak: its Kane energy 2|p|²/m is 0.03 eV, as a mean over polarisations. The first transition at that point whose mean Kane energy is 1 eV or more lies 2.26 eV higher.", "Some polarisation reaches 1 per μm at 1.81 eV, and at 3.23 eV all of them do, a spread of 1.42 eV. The first polarisation lies at 39° from c and the last nearly perpendicular to the bc plane, 81° apart.", "Up to 9 eV, the mean ε₂, smoothed by 0.1 eV, has 6 peaks, of which the lowest in energy and the most prominent are 1.6 at 2.2 eV, 5.0 at 4.2 eV, 4.3 at 5.5 eV and 4.0 at 8.2 eV.", "Light of 589 nm lies above the direct gap, so the index there is the real part of a complex one, which we haven't tested and which can change fast with the wavelength. The mean index doesn't rise from 656 nm to 486, where it is 2.41 and 2.13, so it has no Abbe number.", "The mean indices, the absorption, its onsets and the efficiency are from n and k averaged over the three principal polarisations, whose permittivities are the eigenvalues of the complex tensor. The electronic permittivity is the mean of those eigenvalues in the static limit, and so needn't be the mean index squared. At 589 nm the three polarisations have indices of 1.78, 2.48 and 3.02, and coefficients 4πk/λ of 0.42, 0.64 and 11 per μm. The onsets that are given for single polarisations are for linear ones, which needn't be these. Where the polarisations differ much, a real film or powder can be far from their mean, depending on its grains' size and orientation.", "Sunlight (AM1.5G) offers 19.8 mA/cm² above the band gap of 1.79 eV, of which a film 500 nm thick on a mirror, with no reflection at its front, absorbs 18.3. With only the radiative loss of a perfect absorber with that gap, a film's efficiency would be 25.2%.", "The remaining notes are on the crystal's structure and ground state.", "In our tests on crystals of molecules, so narrow a gap in r²SCAN+rVV10 was typically 25 to 40% narrower than HSE06's, which may itself be too narrow."]}, "run_times": {"this_property": ["HSE06 single point with band energies (40 atoms, 36 k-points, bands at 7 k-points): 41 s on 32 vCPUs (Intel Xeon).", "r²SCAN+rVV10 single point with independent-particle optics (40 atoms, 48 k-points, 192 bands, k·p interpolation between the k-points): 61 s on 16 vCPUs (Intel Xeon).", "r²SCAN+rVV10 single point with independent-particle optics (40 atoms, 48 k-points, 1 k-point for the optics, 50 empty bands): 30 s on 16 vCPUs (Intel Xeon).", "Together these used 46 vCPU-minutes."]}}